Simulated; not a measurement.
{"formula": "ScFeCo2", "space_group": "R-3m", "property": "magnetocrystalline anisotropy and orbital moments", "method": {"name": "r²SCAN with spin–orbit coupling, in the projected form, by second variation, summed by tetrahedra, without the spins' canting", "program": "dft", "known_error": "On 20 ferromagnetic metals in our tests, given their measured structures and orders, it had the measured easy direction for 16 and the anisotropy constant within a factor of two for 10, but another order can reverse its sign. r²SCAN has no unique form for spins that can tilt. On 60 random magnets with small cells, in the DFT code but with smearing, older PAW data and coarser k-meshes, the spin–orbit part in its multicollinear form, which we trust less, differed from the projected form's by a median of 21%, and had the other sign for 6."}, "notes": ["The anisotropy is for 0 K, and includes the dipolar energy. We haven't tested the orbital moments against measurements.", "An element's sites are numbered as they come in the structure.", "The remaining notes are on the crystal's structure and ground state.", "r²SCAN puts the magnetic metals Cr, Fe and Co too low in energy beside many of their compounds, so one that has been made can seem unstable, most of all where that element is among its competing phases.", "r²SCAN can give a metal moments that are too large, or that the real one lacks, and can choose the wrong order."], "values": {"anisotropy_constant_MJ_per_m3": -0.41, "anisotropy_energy_meV_per_magnetic_atom": -0.047, "easy_plane_at_right_angles_to": "c", "direction_is_clear_of_the_k_point_error": true, "field_that_turns_it_out_of_the_plane_T": 1.0, "spin_magnetisation_T": 1.04, "orbital_moments_μB": {"spins along c": {"Sc1": -0.021, "Sc2": -0.014, "Fe1": 0.04, "Fe2": 0.051, "Co": 0.087}, "spins along a": {"Sc1": -0.013, "Sc2": -0.013, "Fe1": 0.048, "Fe2": 0.052, "Co": 0.081}}}, "structure": {"cell": {"a": 4.93, "c": 23.241}, "sites": [["Sc", "3a", 0, 0, 0], ["Sc", "6c", 0, 0, 0.1425], ["Fe", "3b", 0, 0, 0.5], ["Fe", "6c", 0, 0, 0.3344], ["Co", "18h", 0.1642, 0.8358, 0.2499]], "relaxed_in": "r²SCAN", "starting_structure": "a calculated one from the Alexandria database"}, "ground_state": {"method": "r²SCAN", "program": "dft", "energy_above_hull_meV_per_atom": 41, "magnetic_order": "ferromagnetic"}, "notes_on_the_results": {"notes": ["Spin–orbit coupling is added to the collinear state by second variation. In r²SCAN the spin moments within atomic spheres are Sc1 −0.43, Sc2 −0.49, Fe1 2.63, Fe2 2.81, Co 1.68 μB. The magnetic atoms are taken to be those of Fe1, Fe2 and Co.", "The spins lie in the plane at right angles to c. Along c they cost 0.047 meV per magnetic atom more, so K = −0.41 MJ/m³, to within about 0.03 from the k-points and how they are summed.", "In meV per magnetic atom, the energy along a less that along c is made of −0.062 from spin–orbit coupling in second variation with smearing, −0.006 from removing the smearing and +0.022 from the dipolar fields between the atoms (without a sample's shape). Half the change in each element's spin–orbit energy is Sc −0.001, Fe −0.078, Co +0.019. That splits what two elements cause together equally between them, and would add up to the first part if second order were exact.", "Orbital moments are means over a site's atoms, projected on orthogonalised (Löwdin) atomic orbitals, in second variation, and positive where parallel to the atom's spin.", "As a magnet it has no easy axis, and so no magnetic hardness.", "The dipolar part is summed over the spin density of the run without spin–orbit coupling. It leaves out each atom's field on itself, taking an atom to be all the points that lie nearest to it.", "In its projected form, r²SCAN sees the spin density only along the direction that is being tested, so a tilt of the spins away from that direction has no exchange field. Symmetry lets the spins cant when they lie along some of these directions. The projected form leaves out the energy of that canting, which can exceed the whole anisotropy, and reverse its sign.", "The finest k-mesh has 2,048 points. The directions' energies are summed on it by tetrahedra, which have no smearing but converge more slowly with the k-mesh. The density, the spin and orbital moments and the elements' shares have a Gaussian smearing of 0.1 eV. The PAW data and the cutoff, of 561 eV, are the defaults of the DFT code."]}, "run_times": {"this_property": ["r²SCAN single point (12 atoms, 256 k-points, spin-polarised): 37 s on 4 vCPUs (Intel Xeon).", "NumPy and SciPy, dipolar sum over the spin density: 9 s on 4 vCPUs (Intel Xeon).", "r²SCAN single point with force-theorem magnetic anisotropy, continued from the converged state (12 atoms, 256 k-points, 2,048-point k-mesh for the non-self-consistent bands, spin-polarised): 5.5 min on 4 vCPUs (Intel Xeon).", "Together these used 25 vCPU-minutes."]}}